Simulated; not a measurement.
{"formula": "Co6ZnAl5", "space_group": "Cmmm", "property": "a calculation that gave no result", "of": {"calculation": "magnetocrystalline anisotropy", "settings": {"functional": "r2SCAN", "self-consistent": false}}, "method": {"name": "magnetocrystalline anisotropy, for the crystal as relaxed in r²SCAN", "program": "dft"}, "notes": ["The remaining notes are on the crystal's structure and ground state.", "r²SCAN puts the magnetic metals Cr, Fe and Co too low in energy beside many of their compounds, so one that has been made can seem unstable, most of all where that element is among its competing phases."], "caution": "The crystal's structure or ground state is in some doubt; see the notes after the results.", "structure": {"cell": {"a": 3.997, "b": 11.994, "c": 5.645}, "sites": [["Co", "4k", 0, 0, 0.2529], ["Co", "8n", 0, 0.3322, 0.2507], ["Zn", "2b", 0.5, 0, 0], ["Al", "2c", 0.5, 0, 0.5], ["Al", "4i", 0, 0.1657, 0], ["Al", "4j", 0, 0.1669, 0.5]], "relaxed_in": "r²SCAN", "starting_structure": "a calculated one from the Alexandria database"}, "ground_state": {"method": "r²SCAN", "program": "dft", "energy_above_hull_meV_per_atom": 28, "magnetic_order": "antiferromagnetic", "kind_of_order_is_decided_in_this_method": false}, "notes_on_the_results": {"notes": ["The anisotropy is not settled, since the spins' response to spin–orbit coupling comes out unstable. An unstable response may be the method's fault, or the calculated collinear order may be no minimum.", "The remaining notes are on the crystal's structure and ground state.", "The magnetic order is undecided, since the lowest states are too close to rank with confidence. DFT often gives a metal weak moments that the real one lacks, so this one's may not be real."]}, "run_times": {"this_calculation": ["r²SCAN single point with force-theorem magnetic anisotropy, stopped by an error, 3 runs (12 atoms, 420 k-points, spin-polarised): 1.9 to 2.6 min each on 16 vCPUs (AMD EPYC), summing to 6.7 min."]}}